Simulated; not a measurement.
{"formula": "Ba2Pd3P3", "space_group": "Immm", "property": "electric field gradients and quadrupole couplings", "method": {"name": "r²SCAN", "program": "dft", "known_error": "In our tests on 74 crystals, 83 quadrupole couplings of various elements lay typically 10% from the measured ones, and within 25% four times in five, though small ones can be far off."}, "notes": ["The gradients are for atoms at rest. Vzz is the tensor's principal value of largest size. A coupling is the size of eQVzz/h, for the isotope's tabulated quadrupole moment Q (Stone, IAEA, INDC(NDS)-0833, 2021). A site's number counts its element's sites in the structure's order."], "caution": "Some of these results are doubtful; see the notes after them.", "structure": {"cell": {"a": 4.315, "b": 4.447, "c": 34.651}, "sites": [["Ba", "4i", 0, 0, 0.177], ["Ba", "4j", 0.5, 0, 0.0735], ["Pd", "2a", 0, 0, 0], ["Pd", "2c", 0.5, 0.5, 0], ["Pd", "4j", 0.5, 0, 0.2508], ["Pd", "4j", 0.5, 0, 0.3907], ["P", "4i", 0, 0, 0.2868], ["P", "4i", 0, 0, 0.353], ["P", "4j", 0.5, 0, 0.462]], "relaxed_in": "r²SCAN", "starting_structure": "a calculated one, made by putting other elements into a structure from the Materials Project or the Crystallography Open Database and relaxing it with the learned potential PET-OMat"}, "values": {"sites": {"Ba1": {"Vzz_1e21_V_per_m2": -4.61, "asymmetry": 0.54, "Vzz_axis": "along b", "isotope": "137Ba", "quadrupole_coupling_size_MHz": 26.3, "highest_NQR_line_MHz": 13.8}, "Ba2": {"Vzz_1e21_V_per_m2": 4.56, "asymmetry": 0.61, "Vzz_axis": "along a", "isotope": "137Ba", "quadrupole_coupling_size_MHz": 26.0, "highest_NQR_line_MHz": 13.8}, "Pd1": {"Vzz_1e21_V_per_m2": null}, "Pd2": {"Vzz_1e21_V_per_m2": null}, "Pd3": {"Vzz_1e21_V_per_m2": null}, "Pd4": {"Vzz_1e21_V_per_m2": null}, "P1": {"Vzz_1e21_V_per_m2": 5.79, "asymmetry": 0.43}, "P2": {"Vzz_1e21_V_per_m2": 8.5, "asymmetry": 0.67}, "P3": {"Vzz_1e21_V_per_m2": 3.52, "asymmetry": 0.28}}}, "ground_state": {"method": "r²SCAN", "program": "dft", "energy_above_hull_meV_per_atom": 35, "magnetic_order": "none"}, "notes_on_the_results": {"notes": ["In 10²¹ V/m², Vzz comes out as +6.66 (asymmetry 0.03) at Pd1, +5.53 (asymmetry 0.43) at Pd2, +3.49 (asymmetry 0.45) at Pd3 and +18.1 (asymmetry 0.02) at Pd4. That isn't given as a value, since it's what is left of large parts that cancel, on which our codes have disagreed.", "At P1, P2 and P3, a coarser mesh of k-points may change the gradient by up to a quarter, or by 0.04 × 10²¹ V/m² where it is small."]}, "run_times": {"this_property": ["r²SCAN single point with electric field gradients, 2 runs (16 atoms): 18 s (256 k-points) and 49 s (576 k-points) on 16 vCPUs (Intel Xeon)."]}}